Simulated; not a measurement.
{"formula": "La2Pd3Ga4Al", "space_group": "P-4m2", "property": "optical response and colour of a metal", "method": {"name": "r²SCAN", "program": "dft", "known_error": "In our tests on 21 metals, its reflectance near 633 nm missed the measured one by 4 percentage points in the median, but by 19 to 28 in copper, TiN and AuAl₂, and in an earlier test by 38 in VN."}, "notes": ["The spectrum is that of independent particles, without local fields or spin–orbit coupling. The free electrons' damping isn't calculated, but taken as 0.1 eV. The transitions between bands are smeared by 0.1 eV, and their lifetimes, which would smooth peaks and dips, are left out.", "A reflectance is a flat surface's at normal incidence, and the colour is that of its mirror reflection in daylight. They and ε are means over polarisations. The film is free-standing and has that mean ε, and the sunlight is AM1.5G. The sphere is far smaller than the wavelength, and a value for a range is a mean over photon energy.", "r²SCAN misplaces the f levels of La, so the transitions from or to them are unreliable.", "The lowest plasmon is taken as the first energy at which ε₁ rises through zero with an ε₂ under 2, or under 5 if that zero is sharp. The strongest peak of energy loss can lie far higher. Over 8 eV ε₁ often grazes zero, so the plasmon can be many eV wide, and another zero could have counted. Its energy hasn't been tested against measurement."], "structure": {"cell": {"a": 4.308, "c": 10.654}, "sites": [["La", "2g", 0, 0.5, 0.2551], ["Pd", "1a", 0, 0, 0], ["Pd", "2g", 0, 0.5, 0.6268], ["Ga", "1c", 0.5, 0.5, 0.5], ["Ga", "1d", 0, 0, 0.5], ["Ga", "2g", 0, 0.5, 0.863], ["Al", "1b", 0.5, 0.5, 0]], "relaxed_in": "r²SCAN", "starting_structure": "a calculated one from the Alexandria database"}, "values": {"unscreened_plasma_energy_of_free_electrons_eV": 4.22, "least_unscreened_plasma_energy_over_polarisations_eV": 2.78, "polarisation_of_plasmon_and_onset": "across c", "lowest_plasmon_eV": 13.14, "interband_onset_eV": null, "reflectance_percent": {"450 nm": 48, "550 nm": 55, "633 nm": 59, "650 nm": 60}, "permittivity_at_633_nm": {"ε1": -6.0, "ε2": 16}, "interband_ε2": {"0.5 eV": 85, "0.75 eV": 47, "1 eV": 31, "1.25 eV": 28, "1.5 eV": 19, "2 eV": 16, "3 eV": 8.3, "5 eV": 7.2}, "plasmonic_quality_−ε1/ε2_at_633_nm": 0.37, "colour_CIELAB": {"L*": 79, "a*": 0, "b*": 7, "C*": 7}, "sunlight_absorbed_by_an_opaque_piece_percent": 38, "daylight_through_a_10_nm_film_percent": 31, "width_of_hyperbolic_range_eV": 0.0, "absorption_of_a_small_sphere_in_water_um2_per_um3": {"400 to 700 nm": 23, "700 to 1350 nm": 5.6}, "mean_interband_ε2_from_800_to_2500_nm": 38}, "ground_state": {"method": "r²SCAN", "program": "dft", "energy_above_hull_meV_per_atom": 47, "magnetic_order": "none"}, "notes_on_the_results": {"notes": ["The free electrons' plasma energy is 4.22 eV (4.8 across c and 2.8 along c). The plasmon is given for light polarised across c, where the crystal conducts best. That polarisation's ε₁ first rises through zero at 3.32 eV, but with an ε₂ of 7.8 that is too damped to count as a plasmon. The lowest zero that is sharp, or has little loss, is the plasmon at 13.14 eV.", "For light polarised across c, the ε₂ of the transitions between bands is already over 1 at 0.3 eV, the lowest energy that is looked at, so no onset is given. A clear window, in which it stays under 1 just above the plasmon, is looked for only where the plasmon lies under 5 eV.", "At 633 nm, depending on the polarisation, it reflects 60% across c and 56% along c, a contrast of 4 points.", "The absorption of a small sphere of it in water has no strong, clear peak between 0.5 and 5 eV, but rises to 67 μm² per μm³ by 5 eV. The sphere's plasmon needs ε₁ near −3.5 and a small ε₂.", "From 2.83 eV to 3.31 eV, ε₁ is negative for one polarisation and positive for another, and that is the widest of several such stretches. But to count as hyperbolic it has to be larger in size than ε₂ in both, and no such range is 0.05 eV wide. Within that stretch it comes nearest at 3.11 eV, where ε is −1.3 + 7.5i across c and 1.7 + 10i along c."]}, "run_times": {"this_property": ["r²SCAN single point with independent-particle optics (10 atoms, 294 k-points, 147-point k-mesh for the optics, 166 bands, k·p interpolation between the k-points): 1.7 min on 4 vCPUs (AMD EPYC)."]}}